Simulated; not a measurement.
{"fragment": "SiH2F2", "formula": "SiH2F2", "face": "Ru(0001)", "about": "Part of a network of reactions for the thermal atomic layer deposition of Ru on itself. The slab was cut from the crystal at rev-vdW-DF2's lattice (a = 2.711, c = 4.276 Å), and is 6.4 Å thick, with its lowest 50% of atoms held. In rev-vdW-DF2's tests of this slab with Cl, CO and an adatom, a finer k-mesh than the energies' moved an energy of adsorption by up to 0.01 eV (0.5%), a wider cell (where the site was the same) by 0.01 eV (0.6%), and more held layers by 0.07 eV (3.3%), where the percentages are of those energies' mean size.", "method": "Plane-wave PAW DFT. rev-vdW-DF2 made the structures and vibrations, from starts that learned potentials proposed, and r²SCAN+rVV10, optB88-vdW and RPBE are single points on those structures. optB88-vdW is close kin to rev-vdW-DF2, so their agreement shows little, and RPBE has no dispersion, so it binds large fragments too weakly. A star marks what is adsorbed. Each fragment is alone in its cell on a clean face, where a film that grows is crowded and rough. Energies are electronic, with no zero-point energy unless they say so. The slab is Ru64, with its lowest 32 atoms held, in a cell of 1.02 nm² by 25 Å, with a dipole correction. Its k-mesh is 2×2 shifted for structures and 3×3 shifted for energies, which are extrapolated from a Gaussian smearing of 0.2 eV. Each energy had a search for lower electronic states. rev-vdW-DF2's also tested for a magnet, and the other methods have spin only where it found one. Free molecules and solids were relaxed in rev-vdW-DF2 too, in cells and meshes of their own, and each method has one cutoff for them and the slab. Atoms count as bonded within 1.22 times the sum of their covalent radii plus 0.1 Å, and hollows of different stacking aren't told apart. Wavenumbers are with the slab held still, so by the reduced mass the stretch of a bond to one of its atoms is too low, by up to about half where that atom is much the lighter.", "search": "The learned potential PET-MAD relaxed 112 starts, which were made by bringing the free molecule down onto the face, so a form that lies behind a barrier isn't among them. It then tried 64 changes to the lowest. Another learned potential relaxed 144 more starts. DFT relaxed 5 of the proposed structures.", "known_errors": ["Against 9 binding energies of H, O and small molecules on Ru, Rh and Ir, derived from measurements, the mean absolute error was 0.33 eV (29% of the mean size) in rev-vdW-DF2, 0.49 (43%) in r²SCAN+rVV10, 0.33 (29%) in optB88-vdW and 0.29 (25%) in RPBE. In rev-vdW-DF2, all of them were too strong. RPBE's error is mostly that of NH₃ and two alkanes, which it binds too weakly or not at all. In rev-vdW-DF2, 7 differences between them of over 0.2 eV (0.61 on average) were 25% off, and 100% had the right sign. So rev-vdW-DF2 missed our pass mark (0.2 eV and 25%, with differences under 50% off and 85% right in sign). Trends between faces are barely tested. No measured case had a halogen, a precursor or a large ligand, or was on Mo or a compound.", "A random 75 early fragments were searched again, about three times as hard and from another seed. In rev-vdW-DF2 that found a state over 0.1 eV lower (3% of a mean formation energy) in 6 of them, by at most 0.8 eV. The larger ones among them had had about 50 to 65 starts on PET-MAD, where later ones have 112."], "first_starts_that_became_something_else_on_PET-MAD": {"SiF2* + 2 H*": 65, "SiHF2* + H*": 25}, "outcome": "No minimum was found in which it stays whole. In rev-vdW-DF2 the lowest of its starts relaxed to SiF2* + 2 H*.", "doubts": ["Some of these results are doubtful; see the notes after them."], "notes_on_the_results": {"doubts": ["It has a pose in rev-vdW-DF2 that counts as broken, though its Si–H distance is only 1.99 Å, so whether it stays whole depends on where a bond is taken to end."]}, "run_times": ["a search for a fragment's poses with the learned potential PET-MAD (69 atoms): 382 s on 16 vCPUs (AMD EPYC).", "relaxations with a learned potential, and not DFT (69 atoms): 32 s on one shared H100.", "rev-vdW-DF2 relaxation of a slab, 6 runs (64 to 69 atoms): 29 to 1,212 s each on 16 vCPUs (AMD EPYC, Intel Xeon).", "rev-vdW-DF2 single point on a slab, with a search for lower electronic states, 2 runs (64 atoms): 18 to 319 s each on 16 vCPUs (AMD EPYC).", "r²SCAN+rVV10 single point on a slab, with a search for lower electronic states (64 atoms): 115 s on 16 vCPUs (AMD EPYC).", "optB88-vdW single point on a slab, with a search for lower electronic states (64 atoms): 35 s on 16 vCPUs (AMD EPYC).", "RPBE single point on a slab, with a search for lower electronic states (64 atoms): 31 s on 16 vCPUs (AMD EPYC)."]}